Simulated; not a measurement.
{"formula": "K3Sr2US6", "space_group": "C2/m", "property": "effective masses", "method": {"name": "r²SCAN+rVV10 without spin–orbit coupling or phonons, as the bare bands' conductivity masses, averaged over each edge's carriers at 300 K", "program": "The DFT code and BoltzTraP2 26.3.1"}, "notes": ["A carrier's mass is the harmonic mean over directions.", "The distance to the next band is the least at one k-point, among the states within 0.1 eV of the edge.", "A density-of-states mass is that of one band with both spins which would hold as many carriers.", "The moments are held in their order, which a real crystal may have lost at 300 K. Another order, even of nearly the same energy, can halve or double a heavy mass.", "Values are capped at 50 mₑ. A heavier mass is only rough, and the interpolation's noise can make it far too light.", "In reality an actinide's 5f bands are much changed by spin–orbit coupling and by correlation, which are left out, so the figures for any edge that is made of them are only a rough guide.", "Coordinates of k are in the reciprocal axes of the conventional cell.", "The remaining notes are on the crystal's structure and ground state.", "A partly filled 5f shell has several states in r²SCAN, and a calculation can end in one that is up to 0.1 eV per atom above the lowest, with another gap and another ranking of the magnetic orders.", "The ground state's moments on uranium are the spins alone, without the orbital moments that spin–orbit coupling brings. The real moments on uranium, and their order, may be quite different, or they may vanish.", "r²SCAN puts the filled 5f levels of uranium too high and the empty ones too low, so the real gap may be much wider than r²SCAN's.", "With spin–orbit coupling a gap in r²SCAN+rVV10 is usually too narrow, so it needn't be nearer the real one than the gap without.", "r²SCAN+rVV10 can choose the wrong magnetic order, or give one to a crystal that really has none."], "caution": "Some of these results are doubtful; see the notes after them.", "structure": {"cell": {"a": 7.298, "b": 12.623, "c": 7.625, "beta": 108.71}, "sites": [["K", "2a", 0, 0, 0], ["K", "4g", 0, 0.328, 0], ["Sr", "4h", 0, 0.1663, 0.5], ["U", "2d", 0, 0.5, 0.5], ["S", "4i", 0.2716, 0, 0.7088], ["S", "8j", 0.2201, 0.3499, 0.7093]], "relaxed_in": "r²SCAN+rVV10", "starting_structure": "a calculated one from the Alexandria database"}, "values": {"electron_mass_mₑ": 7.2, "electron_masses_by_direction_mₑ": {"along b": 6.3, "at 9° from [101]": 6.9, "at 6° from [10−1]": 8.9}, "electron_density_of_states_mass_mₑ": 7.7, "effective_density_of_conduction_states_at_300_K_per_cm3": 5.4e+20, "conduction_bottom_at": "zone-boundary point k = (0.5, 0.5, 0)", "distance_to_the_next_conduction_band_of_its_spin_eV": 0.0, "distance_to_the_conduction_bottom_of_the_other_spin_eV": 0.43, "hole_mass_mₑ": "over 50", "hole_masses_by_direction_mₑ": {"at 16° from a": "over 50", "along b": "over 50", "at 16° from the normal to the ab plane": "over 50"}, "hole_density_of_states_mass_mₑ": 22, "effective_density_of_valence_states_at_300_K_per_cm3": 2.5e+21, "valence_top_at": "Γ", "distance_to_the_next_valence_band_of_its_spin_eV": 0.56, "distance_to_the_valence_top_of_the_other_spin_eV": 0.62}, "ground_state": {"method": "r²SCAN+rVV10", "program": "dft", "energy_above_hull_meV_per_atom": 0, "magnetic_order": "ferromagnetic", "kind_of_order_is_decided_in_this_method": false}, "notes_on_the_results": {"notes": ["The conduction band comes within 0.02 eV of its bottom at the zone-boundary point k = (0, 0, 0.5) too.", "The valence band comes within 0.02 eV of its top at the zone-boundary point k = (0, 0, 0.5) too.", "Holes, whose edge lies at Γ: 2000 mₑ at 16° from a, 2500 along b and 4200 at 16° from the normal to the ab plane, with a harmonic mean of 2600. Their band comes within 0.02 eV of that edge at the zone-boundary point k = (0, 0, 0.5), where the gap counts as direct. Their density-of-states mass, that of one band with both spins which would hold as many carriers as all their valleys do, is 21.5 mₑ. At the edge's own wavevector, the next band of its spin lies 0.91 eV lower. Among the states within 0.1 eV of the edge, that vertical distance falls to about 0.56 eV. The other spin's edge lies about 0.62 eV lower.", "HSE06 puts the conduction bottom at zone-boundary point k = (0, 0, 0.5), so the electrons' masses may differ from these.", "HSE06 puts the valence top at zone-boundary point k = (0.5, 0.5, −0.5), so the holes' masses may differ from these.", "The gap of these bands, 1.47 eV, is well under HSE06's, 2.84, so their edges may be other states than the real ones, or have other shapes.", "The remaining notes are on the crystal's structure and ground state.", "The magnetic order is undecided, since the lowest states are too close to rank with confidence. The spins lie 7.3 Å or more apart and hardly couple, so they would be paramagnetic at all but the lowest temperatures."], "on_the_method": {"known_error": "We have no test on magnets or on bands as narrow as its electrons' and holes', whose masses depend strongly on the functional, and whose real carriers often hop as small polarons."}}, "run_times": {"this_property": ["r²SCAN+rVV10 single point with band energies, 5 runs (12 atoms, 120 k-points, spin-polarised): from 29 s (bands at 117 k-points) to 77 s (bands at 298 k-points) on 16 vCPUs (Intel Xeon), summing to 5.0 min.", "BoltzTraP2, band interpolation and Boltzmann transport (12 atoms, 8 bands, 430 irreducible k-points): 8 s on 4 vCPUs (AMD EPYC).", "Together these used 80 vCPU-minutes."]}}